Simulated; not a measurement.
{"formula": "Ba5Nb2O9(O2)", "space_group": "C2/c", "property": "relaxed structure and formation energy", "method": {"name": "r²SCAN", "program": "dft", "known_error": "On oxides and halides in our tests, it missed measured formation enthalpies by 0.07 eV per atom and volumes by 1% on average. Its competing phases and elements may have used any of our builds. Put on one zero, their energies agreed within 0.13 meV per atom in nine of ten, but about one magnetic run in fifty ended in another state."}, "notes": ["The hull is built from a list of measured and predicted phases of these elements, in the same method. Most of those were relaxed by a learned potential and then loosely by DFT, which in a few left the potential's cell as it was.", "In our tests the cohesive energies of 22 transition metals missed by 0.4 eV per atom on average, and a compound carries its elements' errors in proportion.", "A label such as Ba1 counts that element's sites, in the structure's order.", "The formation energy is relative to bcc Ba, bcc Nb and O₂ molecules.", "Our list of phases has no other structure of this formula, so none was compared.", "The relaxed crystal is itself among the listed phases, one from the Materials Project.", "In a wide-gap oxide of Ti, V, Nb, Ta, Mo or W, the gap in r²SCAN is typically 0 to 15% below the measured edge of absorption, by our tests."], "caution": "Some of these results are doubtful; see the notes after them.", "values": {"formation_energy_eV_per_atom": -2.972, "energy_above_hull_meV_per_atom": 0, "cohesive_energy_eV_per_atom": 5.99, "band_gap_eV": 3.16, "gap_is_direct": true, "least_direct_gap_eV": 3.16, "density_g_per_cm3": 5.97, "volume_Å3_per_atom": 16.21, "magnetic_order": "none", "dimensions_of_bonding": 3, "is_polar": false, "nearest_neighbours_Å": {"O–O": 1.49, "Nb–O": 1.89, "Ba–O": 2.57}, "neighbours": {"Ba1": "12 O at 2.82 to 3.35 Å [BaO₁₂ anticuboctahedron]", "Ba2": "11 O at 2.66 to 3.24 Å", "Ba3": "9 O at 2.57 to 3.27 Å", "Nb": "6 O at 1.89 to 2.17 Å [NbO₆ octahedron, uneven bonds, angles 76 to 99°]", "O1 and O5": "2 Nb at 2.08 to 2.17 Å (87 to 88° apart) and 4 Ba at 2.72 to 3.05 Å", "O2 and O6": "1 Nb at 1.89 to 1.91 Å and 5 Ba at 2.58 to 3.24 Å", "O3": "1 O at 1.49 Å and 5 Ba (3 at 2.66 to 2.71 and 2 at 3.21 to 3.27 Å)", "O4": "1 Nb at 1.89 Å and 5 Ba (1 at 2.57 and 4 at 2.88 to 3.35 Å)"}, "shortest_distances_of_other_pairs_Å": {"Nb–Nb": 2.95, "Ba–Ba": 3.5, "Ba–Nb": 3.51}, "lowest_mixture_of_other_formulas": [{"formula": "Ba4Nb2O9", "space_group": "P6_3/m", "share_of_atoms": 0.833, "formation_energy_eV_per_atom": -3.145, "structure_is_from": "the Materials Project"}, {"formula": "BaO2", "space_group": "I4/mmm", "share_of_atoms": 0.167, "formation_energy_eV_per_atom": -2.087, "structure_is_from": "the Materials Project"}], "energy_above_that_mixture_meV_per_atom": -3}, "structure": {"cell": {"a": 6.077, "b": 10.46, "c": 18.371, "beta": 91.43}, "sites": [["Ba", "4e", 0, 0.163, 0.25], ["Ba", "8f", 0.0027, 0.4992, 0.3608], ["Ba", "8f", 0.0112, 0.1641, 0.4774], ["Nb", "8f", 0.0063, 0.1672, 0.6699], ["O", "4e", 0, 0.6853, 0.25], ["O", "8f", 0.027, 0.0064, 0.6235], ["O", "8f", 0.1056, 0.4635, 0.5009], ["O", "8f", 0.208, 0.2436, 0.8928], ["O", "8f", 0.2201, 0.0964, 0.7572], ["O", "8f", 0.2413, 0.2563, 0.3722]], "relaxed_in": "r²SCAN", "before_relaxation": {"source": "a calculated one from the Alexandria database", "space_group": "C2/c", "cell": {"a": 6.19, "b": 10.624, "c": 18.598, "beta": 91.88}, "sites": [["Ba", "4e", 0, 0.1609, 0.25], ["Ba", "8f", 0.0053, 0.4994, 0.3608], ["Ba", "8f", 0.0121, 0.1645, 0.4757], ["Nb", "8f", 0.0082, 0.1671, 0.6697], ["O", "4e", 0, 0.6853, 0.25], ["O", "8f", 0.0373, 0.0054, 0.6243], ["O", "8f", 0.1045, 0.4631, 0.5013], ["O", "8f", 0.1972, 0.2427, 0.8967], ["O", "8f", 0.2195, 0.0962, 0.7599], ["O", "8f", 0.2336, 0.2577, 0.3696]]}}, "notes_on_the_results": {"notes": ["A learned potential took the relaxation's first steps, and DFT finished it. Its relaxation looked for no distortion of lower symmetry, except any that an order of spins or orbitals brings. A separate calculation of its harmonic phonons, in the same method, gave an imaginary mode. That may mean that the crystal would distort at 0 K. These values are for the structure as given.", "Through its 12 O, Ba1 shares faces with 8 Ba and 6 Nb, and corners with 12 Ba. Through its 11 O, Ba2 shares faces with 10 Ba and 3 Nb, an edge with 1 Ba, and corners with 6 Ba and 3 Nb. Through its 9 O, Ba3 shares faces with 9 Ba and 1 Nb, an edge with 1 Ba, and corners with 5 Ba and 3 Nb. Through its 6 O, Nb shares faces with 7 Ba and 1 Nb, and corners with 6 Ba.", "No moments survive from a start with parallel spins.", "The band gap is direct, at Γ."]}, "run_times": {"relaxation_and_ground_state": ["The learned potential PET-MAD, first guess at the structure, which DFT may not use (36 atoms): 15 s on 4 vCPUs (Intel Xeon).", "r²SCAN single point, 2 runs (36 atoms): 15 s (64 k-points) and 16 s (24 k-points, spin-polarised) on 16 vCPUs (AMD EPYC).", "r²SCAN relaxation (36 atoms, 24 k-points, 6 steps): 19 s on 16 vCPUs (AMD EPYC).", "r²SCAN single point with band energies, 2 runs (36 atoms, 24 k-points): 12 s (bands at 11 k-points) and 22 s (bands at 49 k-points) on 16 vCPUs.", "Together these used 23 vCPU-minutes."]}}